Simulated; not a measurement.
{"formula": "Ca5Te3O14", "space_group": "Cmce", "property": "spin–orbit splittings at the band edges", "method": {"name": "r²SCAN with spin–orbit coupling", "program": "dft", "known_error": "In our tests on 11 semiconductors with no atom heavier than tellurium, r²SCAN's split-off energies were typically 5% under the measured ones (in Carrier and Wei, arXiv:cond-mat/0403409), while its gaps are usually too narrow, and its spin splittings have had only one test against measurement (Sakano et al., arXiv:1205.3005)."}, "notes": ["The bands, and so the gap, were made self-consistent with spin–orbit coupling, with no atom moved.", "The crystal has an inversion, which with time reversal keeps every level twofold, so no band's spins are split.", "Coordinates of k are in the reciprocal axes of the conventional cell.", "The remaining notes are on the crystal's structure and ground state.", "The gap in r²SCAN is typically 20 to 30% too narrow, by our tests."], "values": {"r²SCAN_gap_without_the_coupling_eV": 2.61, "r²SCAN_gap_with_the_coupling_eV": 2.62, "valence_top_at": "zone-boundary point k = (1, 0, 0)", "conduction_bottom_at": "Γ", "valence_spin_splitting_meV": 0, "valence_spin_splitting_coefficient_α_eV_Å": 0, "conduction_spin_splitting_meV": 0, "conduction_spin_splitting_coefficient_α_eV_Å": 0}, "structure": {"cell": {"a": 10.443, "b": 10.397, "c": 10.477}, "sites": [["Ca", "4a", 0, 0, 0], ["Ca", "8e", 0.25, 0.0178, 0.25], ["Ca", "8f", 0, 0.2457, 0.7738], ["Te", "4b", 0.5, 0, 0], ["Te", "8c", 0.25, 0.25, 0], ["O", "8f", 0, 0.0552, 0.6695], ["O", "16g", 0.1272, 0.1206, 0.4367], ["O", "16g", 0.143, 0.1798, 0.1295], ["O", "16g", 0.165, 0.1317, 0.8879]], "relaxed_in": "r²SCAN", "starting_structure": "a calculated one from the Materials Project"}, "ground_state": {"method": "r²SCAN", "program": "dft", "energy_above_hull_meV_per_atom": 0, "magnetic_order": "none"}, "notes_on_the_results": {"notes": ["Without the coupling, neither edge is a threefold level that lies clear of the other bands, so no split-off energy is given."]}, "run_times": {"this_property": ["r²SCAN+SOC single point with band energies (44 atoms, 3×3×3 k-mesh, with a search for the band edges over many further k-points): 49 s on 16 vCPUs (AMD EPYC)."]}}